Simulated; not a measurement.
{"formula": "Rb2SrZn2Se4", "space_group": "C2/m", "property": "band gap", "method": {"name": "HSE06, without phonons or spin–orbit coupling, but for the values that name the coupling", "program": "dft", "known_error": "In our tests on 150 semiconductors to which it gave 1 to 4 eV, HSE06 missed the measured gap by 0.3 eV on average, and was up to about 1 eV too narrow in ionic ones."}, "notes": ["Coordinates of k are in the reciprocal axes of the conventional cell."], "values": {"band_gap_eV": 2.64, "gap_type": "indirect", "valence_top_at": "zone-boundary point k = (1, 0, −0.5)", "conduction_bottom_at": "Γ", "least_direct_gap_eV": 2.73, "least_direct_gap_at": "Γ", "band_gap_with_spin_orbit_eV": 2.62}, "structure": {"cell": {"a": 16.198, "b": 4.202, "c": 8.162, "beta": 110.4}, "sites": [["Rb", "4i", 0.1271, 0, 0.545], ["Sr", "2a", 0, 0, 0], ["Zn", "4i", 0.3279, 0, 0.028], ["Se", "4i", 0.2086, 0, 0.1643], ["Se", "4i", 0.4723, 0, 0.244]], "relaxed_in": "r²SCAN+rVV10", "starting_structure": "a calculated one from the Alexandria database"}, "ground_state": {"method": "r²SCAN+rVV10", "program": "dft", "energy_above_hull_meV_per_atom": 18, "band_gap_eV": 2.1, "magnetic_order": "none"}, "notes_on_the_results": {"notes": ["The gap with spin–orbit coupling is HSE06's, less the 0.02 eV that the coupling takes from the gap in r²SCAN on this structure."]}, "run_times": {"this_property": ["HSE06 single point with band energies (9 atoms, 36 k-points, bands at 4 k-points): 14 s on 16 vCPUs (AMD EPYC).", "r²SCAN single point, 2 runs (9 atoms): 7 s (36 k-points) and 17 s (160 k-points) on 4 vCPUs (AMD EPYC).", "r²SCAN single point with band energies, 3 runs (9 atoms, 36 k-points): from 7 s (bands at 11 k-points) to 18 s (bands at 85 k-points) on 4 vCPUs (AMD EPYC), summing to 33 s.", "r²SCAN+SOC single point with band energies (9 atoms, 36 k-points, with a search for the band edges over many further k-points): 8 s on 16 vCPUs (AMD EPYC).", "Together these used 9.7 vCPU-minutes.", "Of these, the runs added for a study of the band edges with spin–orbit coupling (methods run: r²SCAN, r²SCAN+SOC) used 5.9 vCPU-minutes.", "A calculation may also rest on runs that weren't added for it."]}}